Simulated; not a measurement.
{"formula": "Ga2Te5", "space_group": "Cc", "property": "point defect", "of": {"defect": "Te vacancy", "site": ["Te", "4a", 0.001, 0.2391, 0.731]}, "method": {"name": "HSE06 supercell at one k-point, with the atoms held where r²SCAN+rVV10 left them after a search in PBEsol, and corrected for its size", "program": "VASP 6.6.1, with our DFT code for the band gap and the permittivities, and pydefect 0.10.1 for the correction", "known_error": "Seven anion vacancies' levels were 0.5 eV from measured ones on average."}, "notes": ["Charges from +2 to −2 were calculated, in a supercell of 56 atoms whose images lie 10.2 Å apart. There, at one mean-value k-point, away from Γ, VASP relaxed 17 defect structures with PBEsol, and then, with r²SCAN+rVV10, the best at each charge that the defect held. A relaxation stops, often at its first step in the second functional, once it is predicted to gain under 4 meV more in the first or 8 meV in the second, and that gain is counted. One that runs out of steps may have up to 50 meV left. The size correction (after Kumagai and Oba) uses a static permittivity taken as 13 to 92 by axis. In our DFT code's perturbation theory with r²SCAN a polar vibration is too near zero in frequency to fix the permittivity, and that vibration is taken as real and very soft. Of three sites it is on the one that is lowest at a charge of 0, by 0.01 and 0.83 eV in PBEsol. Its other charges were started only there, and on another site its levels may differ. Of the five sites that Te has, only three were calculated.", "The remaining notes are on the crystal's structure and ground state.", "Without spin–orbit coupling, a narrow gap in r²SCAN+rVV10 of a compound of Sb, Te, Hg or Tl can be too wide as well as too narrow."], "caution": "Some of these results are doubtful; see the notes after them.", "values": {"host_band_gap_eV": 1.24, "stable_charges": [2, 0], "further_charges_may_be_stable": true, "transition_levels": [{"charges": "+2/0", "above_valence_band_eV": 0.09, "below_conduction_band_eV": 1.15}]}, "structure": {"cell": {"a": 4.163, "b": 16.073, "c": 13.542, "beta": 90.15}, "sites": [["Ga", "4a", 0, 0.0042, 0], ["Ga", "4a", 0.0011, 0.3869, 0.6572], ["Te", "4a", 0.0011, 0.3083, 0.0809], ["Te", "4a", 0.001, 0.2391, 0.731], ["Te", "4a", 0.0014, 0.0139, 0.1981], ["Te", "4a", 0.4987, 0.3558, 0.9294], ["Te", "4a", 0.4996, 0.1031, 0.9584]], "relaxed_in": "r²SCAN+rVV10", "starting_structure": "a calculated one from the Open Quantum Materials Database"}, "ground_state": {"method": "r²SCAN+rVV10", "program": "our DFT code", "energy_above_hull_meV_per_atom": 8, "magnetic_order": "none"}, "notes_on_the_results": {"notes": ["VASP then ran HSE06 on two of the defect's structures and on the perfect cell, with the atoms held. Those are the states that were stable in r²SCAN or might become so, and the hybrid hasn't tested any other charge. The valence-band top is the perfect cell's highest level, moved by r²SCAN's step from its k-point to the true top, and the gap of 1.2 eV is HSE06's by our DFT code. These values leave out spin–orbit coupling, which narrows the ground state's gap by 0.06 eV.", "As the Fermi level rises through the gap, the defect's charge goes from +2 to 0. (+2/0) lies 0.09 eV above the valence-band top and 1.15 eV below the conduction-band bottom. It takes more than one electron at once, and there the charge +1 lies at most 0.09 eV higher (which is what a free hole adds to the charge of 0), so the size of any negative U isn't known. No negative state was found to be stable in the gap.", "Counting from the valence-band top, the study from r²SCAN+rVV10's energies, in the same gap, has no level in the gap.", "At a charge of 0, its nearest Ga (at first 2.58 Å away) moves about 0.4 Å inwards, and its 2 nearest Te (at first 3.01 Å away) move about 0.05 Å inwards. At a charge of +2, its nearest Ga (at first 2.58 Å away) moves about 0.8 Å outwards, and its 2 nearest Te (at first 3.01 Å away) move about 0.05 Å outwards.", "That near the valence-band top, and at so high a charge, (+2/0) may not lie in the gap at all, given the error of the correction for the cell's size.", "The remaining notes are on the crystal's structure and ground state.", "The crystal's structure is within 0.1 Å of space group Cmc2_1.", "The crystal lies 8 meV per atom above another structure of this formula, one from the Materials Project in space group I4/m."]}, "run_times": {"this_property": ["Our DFT code, r²SCAN single point (14 atoms, 24 k-points): 18 s on 4 vCPUs (AMD EPYC).", "Our DFT code, r²SCAN single point (14 atoms, 96 k-points): 13 s on 16 vCPUs (AMD EPYC).", "Our DFT code, r²SCAN single point with band energies, 2 runs (14 atoms, 24 k-points): 16 s (bands at 37 k-points) and 44 s (bands at 66 k-points) on 16 vCPUs.", "Our DFT code, r²SCAN single point with band energies (14 atoms, 24 k-points, bands at 17 k-points): 37 s on 4 vCPUs (AMD EPYC).", "Our DFT code, HSE06 single point with band energies (14 atoms, 45 k-points, bands at 7 k-points): 6.0 min on 32 vCPUs (AMD EPYC).", "Our DFT code, r²SCAN single point with band energies (14 atoms, 45 k-points, bands at 4 k-points): 23 s on 4 vCPUs (AMD EPYC).", "Our DFT code, r²SCAN DFPT Γ-point phonons, permittivity and Born charges with their ground state (14 atoms, 81 k-points, 144-point k-mesh for the density and further k-points of its own for the field's response): 6.4 min on 16 vCPUs (AMD EPYC).", "pydefect, finite-size charge corrections, 16 runs: 2 to 3 s each on 4 vCPUs, summing to 34 s.", "Its runs, timed or not, include those on the perfect crystal, and the semilocal search for the defect's structures."]}}